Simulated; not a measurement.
{"formula": "CsPa2S5", "space_group": "Immm", "property": "band gap", "method": {"name": "HSE06, without phonons or spin–orbit coupling", "program": "The DFT code, with its own PAW data", "known_error": "We have no test on such magnets, and in our tests on four magnetic dioxides of actinides HSE06 missed the measured gap by 0.3 eV on average."}, "notes": ["HSE06 with spin–orbit coupling isn't set up here for magnets.", "Spin–orbit coupling, which is left out, splits a partly filled f shell, and may change this gap markedly.", "The remaining notes are on the crystal's structure and ground state.", "Few compounds of Pa have been made, so a missing competing phase is likelier than usual.", "A partly filled 5f shell has several states in r²SCAN, and a calculation can end in one that is up to 0.1 eV per atom above the lowest, with another gap and another ranking of the magnetic orders.", "r²SCAN puts the filled 5f levels of protactinium too high and the empty ones too low, which can close a gap, and then makes its magnetic order unreliable.", "r²SCAN+rVV10 can give a metal moments that are too large, or that the real one lacks, and can choose the wrong order."], "caution": "The crystal's structure or ground state is in some doubt; see the notes after the results.", "values": {"band_gap_eV": 0.89, "gap_type": null, "least_direct_gap_eV": null, "band_gap_with_spin_orbit_eV": null, "sizes_of_the_largest_moments_within_atomic_spheres_μB": {"Pa": 0.92}}, "structure": {"cell": {"a": 4.182, "b": 6.923, "c": 14.336}, "sites": [["Cs", "2a", 0, 0, 0], ["Pa", "4j", 0.5, 0, 0.3149], ["S", "2d", 0.5, 0, 0.5], ["S", "8l", 0, 0.2525, 0.3389]], "relaxed_in": "r²SCAN+rVV10", "starting_structure": "a calculated one from the Alexandria database"}, "ground_state": {"method": "r²SCAN+rVV10", "program": "dft", "energy_above_hull_meV_per_atom": 16, "band_gap_eV": 0.0, "band_gap_with_spin_orbit_eV": 0.0, "magnetic_order": "ferromagnetic", "kind_of_order_is_decided_in_this_method": false}, "notes_on_the_results": {"notes": ["By itself the majority spin has a gap of 0.89 eV, and the minority spin one of 2.06.", "The band edges were sought over the whole zone, but the least direct gap wasn't.", "HSE06's state is the lowest that the DFT code found in a search among other orbitals, spin states and valences, in the ground state's cell and magnetic order.", "It lies 6.5 meV per atom below the state that HSE06 reaches without a search, which has no gap.", "Atoms of Pa whose moments are alike in size in r²SCAN+rVV10, at about 0.46 μB, have from 0.03 to 0.91 μB in it.", "Its electrons have less symmetry than the structure, which wasn't relaxed in that state.", "A distortion would probably widen the gap.", "The search can miss a lower state, and doesn't try orders of the charges or orbitals that need a larger cell.", "The gap is from a k-mesh of 80 points, and changes by under 1% on one of 286.", "The structure was relaxed as a metal's, since r²SCAN+rVV10 leaves it no gap.", "The remaining notes are on the crystal's structure and ground state.", "The crystal lies 16 meV per atom above another structure of this formula, one built by analogy with a form of CsPa₂Se₅, in space group I4/mcm.", "The ground state's moments on protactinium are the spins alone, without the orbital moments that spin–orbit coupling brings. The real moments on protactinium, and their order, may be quite different, or they may vanish.", "The magnetic order is undecided, since the lowest states are too close to rank with confidence.", "Spin–orbit coupling takes the ground state's density of states at the Fermi level from 0.28 to 0.70 per eV per atom. So large a change may come from a sharp peak, and is then unreliable."]}, "run_times": {"this_property": ["HSE06 single point (8 atoms, 80 k-points, spin-polarised): 26 s on 16 vCPUs (Intel Xeon).", "HSE06 search for a lower state of the electrons (8 atoms, 80 k-points, spin-polarised): 7.7 min on 16 vCPUs (Intel Xeon).", "HSE06 single point with a search for the band edges (8 atoms, 80 k-points, spin-polarised): 26 s on 16 vCPUs (Intel Xeon).", "HSE06 single point with a search for the band edges, on a denser k-mesh (8 atoms, 286 k-points, spin-polarised): 1.7 min on 16 vCPUs (Intel Xeon).", "Together these used 2.7 vCPU-hours."]}}